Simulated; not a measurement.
{"formula": "PdInTe", "space_group": "F-43m", "property": "plasma frequency and Fermi velocity", "method": {"name": "r²SCAN", "program": "The DFT code and BoltzTraP2 26.3.1", "known_error": "In our tests on 28 metals, its plasma frequencies missed the measured ones by 13% in the median and were mostly too high, most of all in the magnets Fe and FeSn, at 1.7 and 2.6 times the measured."}, "notes": ["BoltzTraP2 interpolated the bands from 104 irreducible k-points. The sums over the Fermi surface are at 300 K, without spin–orbit coupling. The plasma frequency is Drude's, unscreened. All electrons are taken to have one mean free path λ, which isn't calculated. Correlations that make electrons heavier are left out."], "structure": {"cell": {"a": 6.601}, "sites": [["Pd", "4a", 0, 0, 0], ["In", "4c", 0.25, 0.25, 0.25], ["Te", "4d", 0.75, 0.75, 0.75]], "relaxed_in": "r²SCAN", "starting_structure": "a calculated one from the Alexandria database"}, "values": {"plasma_frequency_eV": 4.68, "rms_fermi_velocity_1e5_m_per_s": 6.5, "resistivity_times_mean_free_path_1e-16_ohm_m2": 16.1}, "ground_state": {"method": "r²SCAN", "program": "dft", "energy_above_hull_meV_per_atom": 140, "magnetic_order": "none"}, "notes_on_the_results": {"notes": ["On their own k-mesh, these sums have 0.47 states per eV and atom at the Fermi level."]}, "run_times": {"this_property": ["r²SCAN single point with band energies, 3 runs (3 atoms, 9×9×9 k-mesh): from 9 s (bands at 45 k-points) to 20 s (bands at 320 k-points) on 4 vCPUs (Intel Xeon), summing to 39 s.", "BoltzTraP2, band interpolation and Boltzmann transport, 2 runs (3 atoms, 3 bands): 6 s (45 irreducible k-points) and 6 s (104 irreducible k-points) on 4 vCPUs (AMD EPYC).", "Together these used 3.4 vCPU-minutes."]}}